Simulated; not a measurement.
{"formula": "SrPtSn", "space_group": "C2/m", "property": "band gap", "method": {"name": "HSE06, without phonons or spin–orbit coupling", "program": "dft", "known_error": "In our tests HSE06 closed several narrow gaps, of up to 0.3 eV, and an optical one of 0.75 eV. A zero can also be false where the real crystal has a lower symmetry."}, "structure": {"cell": {"a": 12.046, "b": 4.661, "c": 5.815, "beta": 100.73}, "sites": [["Sr", "4i", 0.1216, 0, 0.3215], ["Pt", "4i", 0.2024, 0, 0.8613], ["Sn", "4i", 0.4032, 0, 0.1775]], "relaxed_in": "r²SCAN", "starting_structure": "a calculated one from the Alexandria database"}, "values": {"band_gap_eV": 0.0, "band_gap_with_spin_orbit_eV": null}, "ground_state": {"method": "r²SCAN", "program": "dft", "energy_above_hull_meV_per_atom": 40, "band_gap_eV": 0.0, "band_gap_with_spin_orbit_eV": 0.0, "magnetic_order": "none"}, "notes_on_the_results": {"notes": ["HSE06 with spin–orbit coupling wasn't run, since so plain a metal would have no gap with it either.", "The remaining notes are on the crystal's structure and ground state.", "The crystal lies 40 meV per atom above another structure of this formula, a measured one (COD 1535520) in space group Pnma."]}, "run_times": {"this_property": ["HSE06 single point with band energies (6 atoms, 100 k-points, bands at 6 k-points): 25 s on 16 vCPUs (Intel Xeon)."]}}